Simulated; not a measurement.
{"formula": "RuSb2", "space_group": "Pnnm", "property": "relaxed structure and ground state", "method": {"name": "BLYP", "program": "dft", "in_general": "The crystal is relaxed with density functional theory in a plane-wave PAW code, using BLYP, a GGA functional, with spin. DFT starts from a learned potential's guess (PET-MAD or PET-OMat) where that lies near the starting structure, and from the starting structure too where the guess goes far. A few collinear magnetic orders are tried wherever a moment survives, and the relaxation keeps the starting symmetry unless such an order lowers it. All this is at 0 K, for perfectly ordered crystals, without zero-point energy, spin–orbit coupling, a Hubbard U or long-range dispersion forces."}, "values": {"volume_Å3_per_atom": 23.33, "density_g_per_cm3": 8.17, "formation_energy_eV_per_atom": -0.093, "band_gap_eV": 0.07, "least_direct_gap_eV": 0.43, "magnetic_order": "none"}, "structure": {"cell": {"a": 6.105, "b": 6.878, "c": 3.334}, "sites": [["Ru", "2a", 0, 0, 0], ["Sb", "4g", 0.184, 0.3592, 0]], "relaxed_in": "BLYP", "starting_structure": "a measured one from the Crystallography Open Database", "before_relaxation": {"space_group": "Pnnm", "cell": {"a": 5.951, "b": 6.674, "c": 3.179}, "sites": [["Ru", "2a", 0, 0, 0], ["Sb", "4g", 0.1812, 0.359, 0]]}}, "measured": ["Measured at an unlisted temperature: a = 5.951 Å, b = 6.674 Å and c = 3.179 Å (Acta Chemica Scandinavica A 31, 253, 1977; COD 9009915). The relaxed volume is 10.9% larger. In the measured cell, the relaxed fractional coordinates put every atom within 0.02 Å of its measured place."], "notes_on_the_results": {"notes": ["Relaxed RuSb₂: space group Pnnm, 6 atoms in the primitive cell, 23.33 Å³ per atom, 8.17 g/cm³", "Neighbours: Ru has 6 Sb (2 at 2.71 and 4 at 2.73 Å) and 2 Ru at 3.33 Å. Sb has 3 Ru (1 at 2.71 and 2 at 2.73 Å) and 1 Sb at 2.97 Å.", "Formation energy: −0.093 eV per atom, from hcp Ru (space group P6_3/mmc) and rhombohedral Sb (space group R-3m).", "Magnetism: no moments. No lower state came from starting with parallel spins.", "Band gap (BLYP): 0.07 eV, indirect, from the zone-boundary point k = (0.5, 0.5, 0.5) to a point near k = (0, 0, 0.29). The least direct gap is 0.43 eV, at a point near k = (0.01, 0.3, 0.25). Here k is in the reciprocal axes of the conventional cell."]}, "run_times": {"this_calculation": ["BLYP single point, 6 runs (6 atoms): from 4 s (256 k-points) to 30 s (240 k-points, spin-polarised, light settings) on 4 vCPUs, summing to 58 s.", "BLYP relaxation (6 atoms, 160 k-points, 7 steps): 33 s on 4 vCPUs (Intel Xeon).", "BLYP single point with band energies, 4 runs (6 atoms, 168 k-points): from 3 s (bands at 5 k-points) to 13 s (bands at 188 k-points) on 4 vCPUs (AMD EPYC), summing to 26 s.", "Together these used 7.8 vCPU-minutes."]}}